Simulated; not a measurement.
{"formula": "Sr2IrCu3Sn4", "space_group": "P-4m2", "property": "plasma frequency and Fermi velocity", "method": {"name": "r²SCAN", "program": "The DFT code and BoltzTraP2 26.3.1", "known_error": "In our tests on 28 metals, its plasma frequencies missed the measured ones by 13% in the median and were mostly too high, most of all in the magnets Fe and FeSn, at 1.7 and 2.6 times the measured."}, "notes": ["BoltzTraP2 interpolated the bands from 594 irreducible k-points. The sums over the Fermi surface are at 300 K, without spin–orbit coupling. The plasma frequency is Drude's, unscreened. All electrons are taken to have one mean free path λ, which isn't calculated. Correlations that make electrons heavier are left out."], "structure": {"cell": {"a": 4.537, "c": 10.791}, "sites": [["Sr", "2g", 0, 0.5, 0.2431], ["Ir", "1a", 0, 0, 0], ["Cu", "1b", 0.5, 0.5, 0], ["Cu", "2g", 0, 0.5, 0.6339], ["Sn", "1c", 0.5, 0.5, 0.5], ["Sn", "1d", 0, 0, 0.5], ["Sn", "2g", 0, 0.5, 0.8757]], "relaxed_in": "r²SCAN", "starting_structure": "a calculated one from the Alexandria database"}, "values": {"plasma_frequency_eV": 4.76, "rms_fermi_velocity_1e5_m_per_s": 6.42, "resistivity_times_mean_free_path_1e-16_ohm_m2": 14.9, "lowest_plasma_frequency_eV": 2.06, "highest_plasma_frequency_eV": 5.65, "resistivity_times_mean_free_path_along_best_axis_1e-16_ohm_m2": 10.7, "resistivity_times_mean_free_path_along_worst_axis_1e-16_ohm_m2": 69.1}, "ground_state": {"method": "r²SCAN", "program": "dft", "energy_above_hull_meV_per_atom": 58, "magnetic_order": "none"}, "notes_on_the_results": {"notes": ["The plasma frequency is 5.65 eV in the ab plane and 2.06 along c, with a root mean square of 4.76. On their own k-mesh, these sums have 0.47 states per eV and atom at the Fermi level.", "The resistivity times λ is 10.7 × 10⁻¹⁶ Ω m² in the ab plane and 69.1 along c, with a harmonic mean of 14.9."]}, "run_times": {"this_property": ["r²SCAN single point with band energies (10 atoms, 196 k-points, bands at 42 k-points): 25 s on 4 vCPUs (AMD EPYC).", "r²SCAN single point with band energies, 6 runs (10 atoms, 196 k-points): from 18 s (bands at 105 k-points) to 39 s (bands at 320 k-points) on 16 vCPUs (AMD EPYC), summing to 3.1 min.", "BoltzTraP2, band interpolation and Boltzmann transport, 4 runs (10 atoms, 6 bands): from 5 s (42 irreducible k-points) to 11 s (594 irreducible k-points) on 4 vCPUs (AMD EPYC), summing to 31 s.", "Together these used 54 vCPU-minutes."]}}